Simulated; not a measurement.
{"formula": "NbCo4Ga3", "space_group": "R-3m", "property": "optical response and colour of a metal", "method": {"name": "r²SCAN", "program": "dft", "known_error": "In our tests on 21 metals, its reflectance near 633 nm missed the measured one by 4 percentage points in the median, but by 19 to 28 in copper, TiN and AuAl₂, and in an earlier test by 38 in VN."}, "notes": ["The spectrum is that of independent particles, without local fields or spin–orbit coupling. The free electrons' damping isn't calculated, but taken as 0.1 eV. The transitions between bands are smeared by 0.1 eV, and their lifetimes, which would smooth peaks and dips, are left out.", "A reflectance is a flat surface's at normal incidence, and the colour is that of its mirror reflection in daylight. They and ε are means over polarisations. The film is free-standing and has that mean ε, and the sunlight is AM1.5G. The sphere is far smaller than the wavelength, and a value for a range is a mean over photon energy.", "These are the figures of the magnetic order that is given, and can change much with that order. The plasma energy and colour can be far off if the moments are false.", "The lowest plasmon is taken as the first energy at which ε₁ rises through zero with an ε₂ under 2, or under 5 if that zero is sharp. The strongest peak of energy loss can lie far higher. Over 8 eV ε₁ often grazes zero, so the plasmon can be many eV wide, and another zero could have counted. Its energy hasn't been tested against measurement.", "The remaining notes are on the crystal's structure and ground state.", "r²SCAN puts the magnetic metals Cr, Fe and Co too low in energy beside many of their compounds, so one that has been made can seem unstable, most of all where that element is among its competing phases.", "r²SCAN can give a metal moments that are too large, or that the real one lacks, and can choose the wrong order."], "structure": {"cell": {"a": 4.132, "c": 20.056}, "sites": [["Nb", "3a", 0, 0, 0], ["Co", "6c", 0, 0, 0.1258], ["Co", "6c", 0, 0, 0.3761], ["Ga", "3b", 0, 0, 0.5], ["Ga", "6c", 0, 0, 0.2502]], "relaxed_in": "r²SCAN", "starting_structure": "a calculated one from the Alexandria database"}, "values": {"unscreened_plasma_energy_of_free_electrons_eV": 3.02, "least_unscreened_plasma_energy_over_polarisations_eV": 2.51, "polarisation_of_plasmon_and_onset": "across c", "lowest_plasmon_eV": 18.68, "interband_onset_eV": null, "reflectance_percent": {"450 nm": 55, "550 nm": 49, "633 nm": 52, "650 nm": 52}, "permittivity_at_633_nm": {"ε1": 11, "ε2": 24}, "interband_ε2": {"0.5 eV": 43, "0.75 eV": 24, "1 eV": 18, "1.25 eV": 19, "1.5 eV": 22, "2 eV": 23, "3 eV": 19, "5 eV": 10}, "colour_CIELAB": {"L*": 77, "a*": 1, "b*": -4, "C*": 4}, "sunlight_absorbed_by_an_opaque_piece_percent": 48, "daylight_through_a_10_nm_film_percent": 19, "width_of_hyperbolic_range_eV": 0.0, "absorption_of_a_small_sphere_in_water_um2_per_um3": {"400 to 700 nm": 9.7, "700 to 1350 nm": 3.9}, "mean_interband_ε2_from_800_to_2500_nm": 23}, "ground_state": {"method": "r²SCAN", "program": "dft", "energy_above_hull_meV_per_atom": 44, "magnetic_order": "ferromagnetic"}, "notes_on_the_results": {"notes": ["The free electrons' plasma energy is 3.02 eV (3.2 across c and 2.5 along c). The plasmon is given for light polarised across c, where the crystal conducts best. That polarisation's ε₁ first rises through zero at 0.84 eV, but with an ε₂ of 22 that is too damped to count as a plasmon. The lowest zero that is sharp, or has little loss, is the plasmon at 18.68 eV.", "Up to 8 eV, the mean ε₂ of the transitions between bands has a local peak of 27 at 2.5 eV. For light polarised across c, the ε₂ of the transitions between bands is already over 1 at 0.3 eV, the lowest energy that is looked at, so no onset is given. A clear window, in which it stays under 1 just above the plasmon, is looked for only where the plasmon lies under 5 eV.", "At 633 nm, depending on the polarisation, it reflects 51% across c and 54% along c, a contrast of 3 points.", "The absorption of a small sphere of it in water has no strong, clear peak between 0.5 and 5 eV, but rises to 43 μm² per μm³ by 5 eV. The sphere's plasmon needs ε₁ near −3.5 and a small ε₂.", "From 3.13 eV to 4.40 eV, ε₁ is negative for one polarisation and positive for another, and that is the widest of several such stretches. But to count as hyperbolic it has to be larger in size than ε₂ in both, and no such range is 0.05 eV wide. Within that stretch it comes nearest at 3.80 eV, where ε is −2.0 + 14i across c and 4.3 + 15i along c."]}, "run_times": {"this_property": ["r²SCAN single point with independent-particle optics (8 atoms, 864 k-points, 120 bands, k·p interpolation between the k-points, spin-polarised): 2.5 min on 4 vCPUs (AMD EPYC)."]}}